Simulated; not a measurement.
{"formula": "CH5FO4PSc", "space_group": "P2_12_12_1", "property": "spin–orbit splittings at the band edges", "method": {"name": "r²SCAN with spin–orbit coupling", "program": "dft", "known_error": "In our tests on 11 semiconductors with no atom heavier than tellurium, r²SCAN's split-off energies were typically 5% under the measured ones (in Carrier and Wei, arXiv:cond-mat/0403409), while its gaps are usually too narrow, and its spin splittings have had only one test against measurement (Sakano et al., arXiv:1205.3005)."}, "notes": ["The bands, and so the gap, were made self-consistent with spin–orbit coupling, with no atom moved.", "The remaining notes are on the crystal's structure and ground state.", "The gap in r²SCAN+rVV10 is typically 20 to 30% too narrow, by our tests."], "structure": {"cell": {"a": 7.41, "b": 8.061, "c": 8.557}, "sites": [["Sc", "4a", 0.1358, 0.2427, 0.482], ["H", "4a", 0.0311, 0.0176, 0.2425], ["H", "4a", 0.0548, 0.1864, 0.9329], ["H", "4a", 0.1823, 0.3161, 0.0606], ["H", "4a", 0.2131, 0.7789, 0.3965], ["H", "4a", 0.2413, 0.0343, 0.2175], ["C", "4a", 0.1628, 0.2782, 0.9393], ["P", "4a", 0.1098, 0.4554, 0.8235], ["O", "4a", 0.0631, 0.0356, 0.611], ["O", "4a", 0.0733, 0.4036, 0.6549], ["O", "4a", 0.1383, 0.0752, 0.2789], ["O", "4a", 0.2293, 0.4243, 0.3329], ["F", "4a", 0.121, 0.7819, 0.0873]], "relaxed_in": "r²SCAN+rVV10", "starting_structure": "a measured one from the Crystallography Open Database"}, "values": {"r²SCAN_gap_without_the_coupling_eV": 5.49, "r²SCAN_gap_with_the_coupling_eV": 5.49, "valence_top_at": "Γ", "conduction_bottom_at": "Γ", "valence_spin_splitting_meV": 0, "valence_spin_splitting_coefficient_α_eV_Å": "under 0.05", "conduction_spin_splitting_meV": 0, "conduction_spin_splitting_coefficient_α_eV_Å": "under 0.05"}, "ground_state": {"method": "r²SCAN+rVV10", "program": "dft", "energy_above_hull_meV_per_atom": 32, "magnetic_order": "none"}, "notes_on_the_results": {"notes": ["Without the coupling, neither edge is a threefold level that lies clear of the other bands, so no split-off energy is given.", "Spins at the valence edge: the band's two branches lie within 1 meV of each other. Near Γ they have no splitting that is linear in k, or one with a coefficient under 0.05 eV Å.", "Spins at the conduction edge: the band's two branches lie within 1 meV of each other. Near Γ they have no splitting that is linear in k, or one with a coefficient under 0.05 eV Å. The fit gives about 0.012, which is too small to be resolved here."]}, "run_times": {"this_property": ["r²SCAN single point (52 atoms, 3×3×3 k-mesh): 36 s on 4 vCPUs (AMD EPYC).", "r²SCAN single point (52 atoms, 96 k-points): 33 s on 16 vCPUs (AMD EPYC).", "r²SCAN single point with band energies, 2 runs (52 atoms, 3×3×3 k-mesh): 20 s (bands at 5 k-points) and 38 s (bands at 60 k-points) on 16 vCPUs (AMD EPYC).", "r²SCAN+SOC single point with band energies (52 atoms, 3×3×3 k-mesh, with a search for the band edges over many further k-points): 2.7 min on 16 vCPUs (AMD EPYC).", "Together these used 70 vCPU-minutes."]}}